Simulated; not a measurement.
{"material": "amorphous La₀.₇Mg₀.₃O₁.₃₅ on GaN", "family": "amorphous insulators on GaN and silicon carbide", "design": {"channel": "GaN", "host": "La", "guest": "Mg", "share": 0.3, "nitrogen": 0}, "what": "one periodic stack of amorphous La₀.₇Mg₀.₃O₁.₃₅ and GaN(0001), with two interfaces", "formula": "Ga120La30Mg13H18N120O67", "method": "Quenched from the melt with the learned potential PET-MAD, and partly relaxed in r²SCAN with the channel's inner planes held. The barriers use this stack's line-up, HSE06 edges for the channel, and dielectric-dependent PBE0 edges for the vibrating glass. The channel is two mirrored halves, whose backs are capped with hydrogen and face each other across a gap.", "check_against_measurements": {"summary": "Barriers for holes were compared with 18 photoemission values from three groups, mostly of simple oxides on GaN. A change of insulator within one group's values was 0.63 eV off, against 1.03 eV for predicting no change, but among the metal oxides alone it was hardly better than predicting no change. Barriers for electrons failed the same check (1.6 eV off, no better than no change), and oxynitrides, the interface's own dipole and the other properties are unchecked.", "properties": {"barrier for holes": {"bar": "missed, with an error in a change of 0.63 eV, where 0.5 was allowed and predicting no change gives 1.03", "least_change_taken_as_resolved": "0.65 eV"}}, "failed": {"barrier for electrons": "an error in a change of 1.63 eV, against a bar of 0.50 and 1.60 for predicting no change"}}, "known_limit": "Against 12 measured cases on GaN and SiC, ten of this method's conduction edges were within about 0.8 eV, as often high as low. MgO's was about 3 eV too low, and that of an oxide of Al and Ti 1.5 eV too high. So a change in the barrier for electrons between insulators was no better than predicting none.", "caveats": ["By our own rule, a cell is partly crystallised if its cations' strongest Bragg peak is over half a perfect crystal's. Glassy ones have 0.15 to 0.4 of it, and some lie between.", "The hybrid's gaps of these glasses can miss those of real films by about 2 eV either way. Silica's is 9.9 eV against a measured 8.9 (Afanas'ev and Stesmans, 2000), and MgO's barriers on GaN are 2.3 eV for holes and 0.1 for electrons, against a measured 1.2 and 2.8 (Supardan and colleagues, 2019)."], "against_photoemission": "This very pair wasn't compared. In the check's La₂O₃ on GaN, the barrier for holes is 0.97 eV below one group's measured value. This design may miss by another amount.", "quench_ps": 14.1, "partly_crystallised": false, "strongest_bragg_peak_of_the_cations": 0.299, "barriers_ev": {"electrons": 1.691, "holes": 0.344}, "r2scan_gap_at_one_k_point_ev": 2.092, "largest_force_left_ev_angstrom": 0.122, "structure_from_learned_potential": {"lattice_angstrom": [[9.567, 5.524, 0.0], [-9.567, 5.524, 0.0], [0.0, 0.0, 47.042]], "sites_fractional": [["Ga", 0.9964, 0.4982, 0.5875], ["Ga", 0.1648, 0.8349, 0.5881], ["Ga", 0.9955, 0.0003, 0.5969], ["Ga", 0.168, 0.336, 0.5985], ["Ga", 0.3311, 0.6681, 0.5986], ["Ga", 0.3361, 0.1684, 0.5982], ["Ga", 0.5082, 0.497, 0.5963], ["Ga", 0.6595, 0.8236, 0.5969], ["Ga", 0.4972, 0.9956, 0.5986], ["Ga", 0.6689, 0.3299, 0.5964], ["Ga", 0.8411, 0.6682, 0.5964], ["Ga", 0.8209, 0.1538, 0.5971], ["N", 0.1648, 0.6662, 0.5819], ["N", 0.3332, 0.0007, 0.583], ["N", 0.1665, 0.1683, 0.5843], ["N", 0.3367, 0.5018, 0.5847], ["N", 0.4947, 0.8302, 0.5831], ["N", 0.5017, 0.3285, 0.5824], ["N", 0.6728, 0.6645, 0.5826], ["N", 0.8275, 0.9934, 0.5828], ["N", 0.661, 0.1605, 0.5826], ["N", 0.8311, 0.4991, 0.5811], ["N", 0.0001, 0.8372, 0.5815], ["N", 0.9956, 0.3286, 0.5843], ["Ga", 0.1689, 0.667, 0.5392], ["Ga", 0.3366, 0.0032, 0.5407], ["Ga", 0.1672, 0.1668, 0.5421], ["Ga", 0.3343, 0.5004, 0.5423], ["Ga", 0.4998, 0.8335, 0.5418], ["Ga", 0.5001, 0.3327, 0.5413], ["Ga", 0.667, 0.6667, 0.5413], ["Ga", 0.832, 0.9986, 0.5414], ["Ga", 0.6658, 0.1656, 0.5414], ["Ga", 0.8303, 0.4997, 0.5397], ["Ga", 0.9978, 0.834, 0.5399], ["Ga", 0.9994, 0.3296, 0.5408], ["N", 0.0, 0.5, 0.5276], ["N", 0.1667, 0.8333, 0.5276], ["N", 0.0, 0.0, 0.5276], ["N", 0.1667, 0.3333, 0.5276], ["N", 0.3333, 0.6667, 0.5276], ["N", 0.3333, 0.1667, 0.5276], ["N", 0.5, 0.5, 0.5276], ["N", 0.6667, 0.8333, 0.5276], ["N", 0.5, 0.0, 0.5276], ["N", 0.6667, 0.3333, 0.5276], ["N", 0.8333, 0.6667, 0.5276], ["N", 0.8333, 0.1667, 0.5276], ["Ga", 0.0, 0.5, 0.486], ["Ga", 0.1667, 0.8333, 0.486], ["Ga", 0.0, 0.0, 0.486], ["Ga", 0.1667, 0.3333, 0.486], ["Ga", 0.3333, 0.6667, 0.486], ["Ga", 0.3333, 0.1667, 0.486], ["Ga", 0.5, 0.5, 0.486], ["Ga", 0.6667, 0.8333, 0.486], ["Ga", 0.5, 0.0, 0.486], ["Ga", 0.6667, 0.3333, 0.486], ["Ga", 0.8333, 0.6667, 0.486], ["Ga", 0.8333, 0.1667, 0.486], ["N", 0.1667, 0.6667, 0.4724], ["N", 0.3333, 1.0, 0.4724], ["N", 0.1667, 0.1667, 0.4724], ["N", 0.3333, 0.5, 0.4724], ["N", 0.5, 0.8333, 0.4724], ["N", 0.5, 0.3333, 0.4724], ["N", 0.6667, 0.6667, 0.4724], ["N", 0.8333, 1.0, 0.4724], ["N", 0.6667, 0.1667, 0.4724], ["N", 0.8333, 0.5, 0.4724], ["N", 0.0, 0.8333, 0.4724], ["N", 1.0, 0.3333, 0.4724], ["Ga", 0.1667, 0.6667, 0.4308], ["Ga", 0.3333, 1.0, 0.4308], ["Ga", 0.1667, 0.1667, 0.4308], ["Ga", 0.3333, 0.5, 0.4308], ["Ga", 0.5, 0.8333, 0.4308], ["Ga", 0.5, 0.3333, 0.4308], ["Ga", 0.6667, 0.6667, 0.4308], ["Ga", 0.8333, 1.0, 0.4308], ["Ga", 0.6667, 0.1667, 0.4308], ["Ga", 0.8333, 0.5, 0.4308], ["Ga", 0.0, 0.8333, 0.4308], ["Ga", 1.0, 0.3333, 0.4308], ["N", 0.0, 0.5, 0.4172], ["N", 0.1667, 0.8333, 0.4172], ["N", 0.0, 0.0, 0.4172], ["N", 0.1667, 0.3333, 0.4172], ["N", 0.3333, 0.6667, 0.4172], ["N", 0.3333, 0.1667, 0.4172], ["N", 0.5, 0.5, 0.4172], ["N", 0.6667, 0.8333, 0.4172], ["N", 0.5, 0.0, 0.4172], ["N", 0.6667, 0.3333, 0.4172], ["N", 0.8333, 0.6667, 0.4172], ["N", 0.8333, 0.1667, 0.4172], ["Ga", 0.0, 0.5, 0.3756], ["Ga", 0.1667, 0.8333, 0.3756], ["Ga", 0.0, 0.0, 0.3756], ["Ga", 0.1667, 0.3333, 0.3756], ["Ga", 0.3333, 0.6667, 0.3756], ["Ga", 0.3333, 0.1667, 0.3756], ["Ga", 0.5, 0.5, 0.3756], ["Ga", 0.6667, 0.8333, 0.3756], ["Ga", 0.5, 0.0, 0.3756], ["Ga", 0.6667, 0.3333, 0.3756], ["Ga", 0.8333, 0.6667, 0.3756], ["Ga", 0.8333, 0.1667, 0.3756], ["N", 0.1667, 0.6667, 0.362], ["N", 0.3333, 1.0, 0.362], ["N", 0.1667, 0.1667, 0.362], ["N", 0.3333, 0.5, 0.362], ["N", 0.5, 0.8333, 0.362], ["N", 0.5, 0.3333, 0.362], ["N", 0.6667, 0.6667, 0.362], ["N", 0.8333, 1.0, 0.362], ["N", 0.6667, 0.1667, 0.362], ["N", 0.8333, 0.5, 0.362], ["N", 0.0, 0.8333, 0.362], ["N", 1.0, 0.3333, 0.362], ["H", 0.3333, 1.0, 0.3403], ["H", 0.1667, 0.1667, 0.3403], ["H", 0.3333, 0.5, 0.3403], ["H", 0.5, 0.8333, 0.3403], ["H", 0.6667, 0.6667, 0.3403], ["H", 0.6667, 0.1667, 0.3403], ["H", 0.8333, 0.5, 0.3403], ["H", 0.0, 0.8333, 0.3403], ["H", 1.0, 0.3333, 0.3403], ["Ga", 0.9996, 0.5097, 0.0001], ["Ga", 0.1655, 0.8319, 0.0119], ["Ga", 0.0076, 0.0032, 0.9974], ["Ga", 0.1665, 0.3367, 0.0004], ["Ga", 0.3364, 0.674, 0.9978], ["Ga", 0.3371, 0.1673, 0.9972], ["Ga", 0.4955, 0.4989, 0.9979], ["Ga", 0.6651, 0.8326, 0.9996], ["Ga", 0.5065, 0.0023, 0.9978], ["Ga", 0.668, 0.3375, 0.9985], ["Ga", 0.8269, 0.6625, 0.0001], ["Ga", 0.8366, 0.1691, 0.0085], ["N", 0.1703, 0.6667, 0.0156], ["N", 0.3377, 0.0006, 0.0133], ["N", 0.1699, 0.1686, 0.0126], ["N", 0.3314, 0.5051, 0.013], ["N", 0.5019, 0.8368, 0.0133], ["N", 0.4998, 0.3325, 0.0125], ["N", 0.662, 0.6655, 0.0137], ["N", 0.8386, 0.001, 0.013], ["N", 0.6679, 0.1691, 0.0138], ["N", 0.8317, 0.501, 0.0144], ["N", 0.9968, 0.8331, 0.014], ["N", 0.0002, 0.3408, 0.0142], ["Ga", 0.1678, 0.6634, 0.0568], ["Ga", 0.3378, 0.0042, 0.0559], ["Ga", 0.1676, 0.1668, 0.0544], ["Ga", 0.3342, 0.5014, 0.0545], ["Ga", 0.4998, 0.8334, 0.0546], ["Ga", 0.5001, 0.334, 0.0542], ["Ga", 0.6649, 0.6655, 0.0549], ["Ga", 0.8337, 0.9976, 0.0557], ["Ga", 0.6649, 0.1674, 0.0558], ["Ga", 0.8327, 0.4998, 0.0553], ["Ga", 0.9959, 0.833, 0.0563], ["Ga", 0.0023, 0.3363, 0.0562], ["N", 0.0, 0.5, 0.0688], ["N", 0.1667, 0.8333, 0.0688], ["N", 0.0, 0.0, 0.0688], ["N", 0.1667, 0.3333, 0.0688], ["N", 0.3333, 0.6667, 0.0688], ["N", 0.3333, 0.1667, 0.0688], ["N", 0.5, 0.5, 0.0688], ["N", 0.6667, 0.8333, 0.0688], ["N", 0.5, 0.0, 0.0688], ["N", 0.6667, 0.3333, 0.0688], ["N", 0.8333, 0.6667, 0.0688], ["N", 0.8333, 0.1667, 0.0688], ["Ga", 0.0, 0.5, 0.1104], ["Ga", 0.1667, 0.8333, 0.1104], ["Ga", 0.0, 0.0, 0.1104], ["Ga", 0.1667, 0.3333, 0.1104], ["Ga", 0.3333, 0.6667, 0.1104], ["Ga", 0.3333, 0.1667, 0.1104], ["Ga", 0.5, 0.5, 0.1104], ["Ga", 0.6667, 0.8333, 0.1104], ["Ga", 0.5, 0.0, 0.1104], ["Ga", 0.6667, 0.3333, 0.1104], ["Ga", 0.8333, 0.6667, 0.1104], ["Ga", 0.8333, 0.1667, 0.1104], ["N", 0.1667, 0.6667, 0.124], ["N", 0.3333, 1.0, 0.124], ["N", 0.1667, 0.1667, 0.124], ["N", 0.3333, 0.5, 0.124], ["N", 0.5, 0.8333, 0.124], ["N", 0.5, 0.3333, 0.124], ["N", 0.6667, 0.6667, 0.124], ["N", 0.8333, 1.0, 0.124], ["N", 0.6667, 0.1667, 0.124], ["N", 0.8333, 0.5, 0.124], ["N", 0.0, 0.8333, 0.124], ["N", 1.0, 0.3333, 0.124], ["Ga", 0.1667, 0.6667, 0.1656], ["Ga", 0.3333, 1.0, 0.1656], ["Ga", 0.1667, 0.1667, 0.1656], ["Ga", 0.3333, 0.5, 0.1656], ["Ga", 0.5, 0.8333, 0.1656], ["Ga", 0.5, 0.3333, 0.1656], ["Ga", 0.6667, 0.6667, 0.1656], ["Ga", 0.8333, 1.0, 0.1656], ["Ga", 0.6667, 0.1667, 0.1656], ["Ga", 0.8333, 0.5, 0.1656], ["Ga", 0.0, 0.8333, 0.1656], ["Ga", 1.0, 0.3333, 0.1656], ["N", 0.0, 0.5, 0.1792], ["N", 0.1667, 0.8333, 0.1792], ["N", 0.0, 0.0, 0.1792], ["N", 0.1667, 0.3333, 0.1792], ["N", 0.3333, 0.6667, 0.1792], ["N", 0.3333, 0.1667, 0.1792], ["N", 0.5, 0.5, 0.1792], ["N", 0.6667, 0.8333, 0.1792], ["N", 0.5, 0.0, 0.1792], ["N", 0.6667, 0.3333, 0.1792], ["N", 0.8333, 0.6667, 0.1792], ["N", 0.8333, 0.1667, 0.1792], ["Ga", 0.0, 0.5, 0.2208], ["Ga", 0.1667, 0.8333, 0.2208], ["Ga", 0.0, 0.0, 0.2208], ["Ga", 0.1667, 0.3333, 0.2208], ["Ga", 0.3333, 0.6667, 0.2208], ["Ga", 0.3333, 0.1667, 0.2208], ["Ga", 0.5, 0.5, 0.2208], ["Ga", 0.6667, 0.8333, 0.2208], ["Ga", 0.5, 0.0, 0.2208], ["Ga", 0.6667, 0.3333, 0.2208], ["Ga", 0.8333, 0.6667, 0.2208], ["Ga", 0.8333, 0.1667, 0.2208], ["N", 0.1667, 0.6667, 0.2344], ["N", 0.3333, 1.0, 0.2344], ["N", 0.1667, 0.1667, 0.2344], ["N", 0.3333, 0.5, 0.2344], ["N", 0.5, 0.8333, 0.2344], ["N", 0.5, 0.3333, 0.2344], ["N", 0.6667, 0.6667, 0.2344], ["N", 0.8333, 1.0, 0.2344], ["N", 0.6667, 0.1667, 0.2344], ["N", 0.8333, 0.5, 0.2344], ["N", 0.0, 0.8333, 0.2344], ["N", 1.0, 0.3333, 0.2344], ["H", 0.3333, 1.0, 0.2561], ["H", 0.1667, 0.1667, 0.2561], ["H", 0.3333, 0.5, 0.2561], ["H", 0.5, 0.8333, 0.2561], ["H", 0.6667, 0.6667, 0.2561], ["H", 0.6667, 0.1667, 0.2561], ["H", 0.8333, 0.5, 0.2561], ["H", 0.0, 0.8333, 0.2561], ["H", 1.0, 0.3333, 0.2561], ["La", 0.8711, 0.2226, 0.8816], ["O", 0.9848, 0.9865, 0.6356], ["O", 0.9807, 0.4081, 0.7473], ["O", 0.9032, 0.6735, 0.6331], ["O", 0.8058, 0.7762, 0.6826], ["La", 0.9341, 0.3321, 0.6596], ["La", 0.1519, 0.5011, 0.9337], ["O", 0.9919, 0.7029, 0.7953], ["O", 0.2273, 0.5979, 0.7779], ["O", 0.2703, 0.7467, 0.8384], ["O", 0.2261, 0.1771, 0.7113], ["O", 0.5112, 0.0093, 0.6938], ["La", 0.2141, 0.8773, 0.9455], ["O", 0.0267, 0.5729, 0.9634], ["O", 0.4471, 0.4242, 0.7626], ["Mg", 0.1784, 0.7413, 0.8828], ["La", 0.72, 0.5316, 0.6639], ["O", 0.1566, 0.2827, 0.7788], ["O", 0.3986, 0.3228, 0.8214], ["O", 0.6451, 0.1059, 0.7544], ["O", 0.7887, 0.0499, 0.8443], ["O", 0.619, 0.7831, 0.6343], ["Mg", 0.7169, 0.1929, 0.9441], ["Mg", 0.0614, 0.389, 0.784], ["O", 0.5006, 0.6982, 0.8822], ["La", 0.3875, 0.6269, 0.7333], ["O", 0.3042, 0.4271, 0.9062], ["Mg", 0.4534, 0.2692, 0.7853], ["O", 0.5937, 0.3888, 0.8969], ["O", 0.4766, 0.989, 0.6371], ["O", 0.7995, 0.3503, 0.8465], ["La", 0.5338, 0.8552, 0.9252], ["La", 0.0126, 0.5563, 0.833], ["La", 0.3995, 0.5502, 0.6606], ["O", 0.3433, 0.8691, 0.907], ["La", 0.5491, 0.5544, 0.9182], ["O", 0.3305, 0.7076, 0.9592], ["La", 0.0165, 0.1428, 0.8194], ["O", 0.0745, 0.9822, 0.8358], ["O", 0.8323, 0.6435, 0.7444], ["La", 0.675, 0.5944, 0.7827], ["O", 0.6232, 0.7316, 0.7479], ["La", 0.0762, 0.659, 0.7507], ["O", 0.734, 0.6417, 0.8344], ["O", 0.945, 0.1742, 0.6872], ["La", 0.409, 0.0068, 0.7407], ["O", 0.6733, 0.8407, 0.9609], ["O", 0.4855, 0.1293, 0.8527], ["La", 0.7393, 0.3355, 0.7388], ["La", 0.1629, 0.1602, 0.6626], ["La", 0.2796, 0.9699, 0.8289], ["O", 0.7137, 0.3431, 0.6342], ["La", 0.2931, 0.5136, 0.8615], ["O", 0.5335, 0.4834, 0.6345], ["La", 0.8469, 0.5259, 0.9293], ["O", 0.4606, 0.4783, 0.9602], ["O", 0.8439, 0.8655, 0.796], ["O", 0.808, 0.6583, 0.9617], ["O", 0.6613, 0.3677, 0.7901], ["La", 0.1896, 0.2031, 0.931], ["O", 0.035, 0.7466, 0.857], ["La", 0.3161, 0.8237, 0.6727], ["Mg", 0.9656, 0.85, 0.7658], ["La", 0.6628, 0.1447, 0.8107], ["O", 0.0126, 0.9814, 0.9586], ["La", 0.0688, 0.2421, 0.7309], ["O", 0.8026, 0.1341, 0.6359], ["Mg", 0.4135, 0.3469, 0.722], ["O", 0.6939, 0.3399, 0.9604], ["O", 0.2788, 0.7587, 0.7228], ["O", 0.3459, 0.1708, 0.6372], ["Mg", 0.1044, 0.9749, 0.7174], ["O", 0.5603, 0.8937, 0.8024], ["O", 0.5557, 0.5101, 0.6992], ["O", 0.1004, 0.3935, 0.8276], ["O", 0.0198, 0.1364, 0.8922], ["O", 0.7772, 0.7719, 0.9075], ["Mg", 0.8309, 0.8309, 0.9464], ["O", 0.6584, 0.089, 0.9074], ["Mg", 0.9688, 0.8336, 0.6583], ["O", 0.1505, 0.8999, 0.75], ["Mg", 0.3335, 0.4241, 0.7964], ["O", 0.1175, 0.5395, 0.8831], ["La", 0.6096, 0.3967, 0.8465], ["O", 0.3198, 0.1259, 0.9593], ["O", 0.2267, 0.0373, 0.9047], ["La", 0.6437, 0.8037, 0.8414], ["O", 0.1578, 0.3445, 0.6377], ["O", 0.9492, 0.9859, 0.7391], ["O", 0.2625, 0.439, 0.7049], ["O", 0.8742, 0.1845, 0.7895], ["La", 0.4681, 0.1318, 0.9011], ["La", 0.7433, 0.9627, 0.763], ["O", 0.0502, 0.743, 0.915], ["Mg", 0.9321, 0.7871, 0.8244], ["O", 0.8975, 0.3368, 0.9253], ["La", 0.5364, 0.1847, 0.6665], ["O", 0.7811, 0.3693, 0.6894], ["O", 0.4443, 0.6045, 0.8181], ["O", 0.1268, 0.3241, 0.9626], ["O", 0.2855, 0.6586, 0.6365], ["O", 0.5047, 0.2325, 0.7239], ["O", 0.14, 0.9136, 0.6804], ["La", 0.9978, 0.9065, 0.8865], ["O", 0.4102, 0.0764, 0.7899], ["La", 0.7091, 0.9324, 0.6694], ["Mg", 0.7149, 0.6836, 0.7177], ["Mg", 0.3693, 0.7235, 0.8057], ["O", 0.4814, 0.742, 0.6886], ["O", 0.5363, 0.0253, 0.9594]]}, "structure_after_r2scan": {"lattice_angstrom": [[9.567, 5.524, 0.0], [-9.567, 5.524, 0.0], [0.0, 0.0, 47.042]], "sites_fractional": [["Ga", 0.9964, 0.4993, 0.589], ["Ga", 0.1651, 0.8347, 0.5893], ["Ga", 0.9962, 0.0007, 0.597], ["Ga", 0.1688, 0.3365, 0.5987], ["Ga", 0.3329, 0.6683, 0.5989], ["Ga", 0.3371, 0.1693, 0.5984], ["Ga", 0.5101, 0.4977, 0.5964], ["Ga", 0.6609, 0.8251, 0.5972], ["Ga", 0.497, 0.9959, 0.5986], ["Ga", 0.6692, 0.33, 0.5966], ["Ga", 0.8417, 0.6687, 0.5963], ["Ga", 0.8206, 0.154, 0.5976], ["N", 0.1657, 0.6664, 0.5821], ["N", 0.3327, 0.0009, 0.5829], ["N", 0.1672, 0.1688, 0.5842], ["N", 0.338, 0.502, 0.5846], ["N", 0.4957, 0.8308, 0.583], ["N", 0.5025, 0.3291, 0.5823], ["N", 0.6738, 0.6658, 0.5825], ["N", 0.8285, 0.9945, 0.5828], ["N", 0.6615, 0.1607, 0.5825], ["N", 0.8315, 0.4993, 0.581], ["N", 0.001, 0.8378, 0.5814], ["N", 0.9959, 0.3295, 0.5843], ["Ga", 0.1688, 0.6671, 0.5399], ["Ga", 0.3362, 0.003, 0.5412], ["Ga", 0.1673, 0.167, 0.5425], ["Ga", 0.3346, 0.5005, 0.5426], ["Ga", 0.4998, 0.8337, 0.5421], ["Ga", 0.5002, 0.3327, 0.5416], ["Ga", 0.6673, 0.6669, 0.5416], ["Ga", 0.8321, 0.9987, 0.5417], ["Ga", 0.6657, 0.1656, 0.5417], ["Ga", 0.8306, 0.4997, 0.5401], ["Ga", 0.9983, 0.8342, 0.5403], ["Ga", 0.9993, 0.3299, 0.5414], ["N", 0.0, 0.5, 0.5276], ["N", 0.1667, 0.8333, 0.5276], ["N", 0.0, 0.0, 0.5276], ["N", 0.1667, 0.3333, 0.5276], ["N", 0.3333, 0.6667, 0.5276], ["N", 0.3333, 0.1667, 0.5276], ["N", 0.5, 0.5, 0.5276], ["N", 0.6667, 0.8333, 0.5276], ["N", 0.5, 0.0, 0.5276], ["N", 0.6667, 0.3333, 0.5276], ["N", 0.8333, 0.6667, 0.5276], ["N", 0.8333, 0.1667, 0.5276], ["Ga", 0.0, 0.5, 0.486], ["Ga", 0.1667, 0.8333, 0.486], ["Ga", 0.0, 0.0, 0.486], ["Ga", 0.1667, 0.3333, 0.486], ["Ga", 0.3333, 0.6667, 0.486], ["Ga", 0.3333, 0.1667, 0.486], ["Ga", 0.5, 0.5, 0.486], ["Ga", 0.6667, 0.8333, 0.486], ["Ga", 0.5, 0.0, 0.486], ["Ga", 0.6667, 0.3333, 0.486], ["Ga", 0.8333, 0.6667, 0.486], ["Ga", 0.8333, 0.1667, 0.486], ["N", 0.1667, 0.6667, 0.4724], ["N", 0.3333, 1.0, 0.4724], ["N", 0.1667, 0.1667, 0.4724], ["N", 0.3333, 0.5, 0.4724], ["N", 0.5, 0.8333, 0.4724], ["N", 0.5, 0.3333, 0.4724], ["N", 0.6667, 0.6667, 0.4724], ["N", 0.8333, 1.0, 0.4724], ["N", 0.6667, 0.1667, 0.4724], ["N", 0.8333, 0.5, 0.4724], ["N", 0.0, 0.8333, 0.4724], ["N", 1.0, 0.3333, 0.4724], ["Ga", 0.1667, 0.6667, 0.4308], ["Ga", 0.3333, 1.0, 0.4308], ["Ga", 0.1667, 0.1667, 0.4308], ["Ga", 0.3333, 0.5, 0.4308], ["Ga", 0.5, 0.8333, 0.4308], ["Ga", 0.5, 0.3333, 0.4308], ["Ga", 0.6667, 0.6667, 0.4308], ["Ga", 0.8333, 1.0, 0.4308], ["Ga", 0.6667, 0.1667, 0.4308], ["Ga", 0.8333, 0.5, 0.4308], ["Ga", 0.0, 0.8333, 0.4308], ["Ga", 1.0, 0.3333, 0.4308], ["N", 0.0, 0.5, 0.4172], ["N", 0.1667, 0.8333, 0.4172], ["N", 0.0, 0.0, 0.4172], ["N", 0.1667, 0.3333, 0.4172], ["N", 0.3333, 0.6667, 0.4172], ["N", 0.3333, 0.1667, 0.4172], ["N", 0.5, 0.5, 0.4172], ["N", 0.6667, 0.8333, 0.4172], ["N", 0.5, 0.0, 0.4172], ["N", 0.6667, 0.3333, 0.4172], ["N", 0.8333, 0.6667, 0.4172], ["N", 0.8333, 0.1667, 0.4172], ["Ga", 0.0, 0.5, 0.3756], ["Ga", 0.1667, 0.8333, 0.3756], ["Ga", 0.0, 0.0, 0.3756], ["Ga", 0.1667, 0.3333, 0.3756], ["Ga", 0.3333, 0.6667, 0.3756], ["Ga", 0.3333, 0.1667, 0.3756], ["Ga", 0.5, 0.5, 0.3756], ["Ga", 0.6667, 0.8333, 0.3756], ["Ga", 0.5, 0.0, 0.3756], ["Ga", 0.6667, 0.3333, 0.3756], ["Ga", 0.8333, 0.6667, 0.3756], ["Ga", 0.8333, 0.1667, 0.3756], ["N", 0.1667, 0.6667, 0.362], ["N", 0.3333, 1.0, 0.362], ["N", 0.1667, 0.1667, 0.362], ["N", 0.3333, 0.5, 0.362], ["N", 0.5, 0.8333, 0.362], ["N", 0.5, 0.3333, 0.362], ["N", 0.6667, 0.6667, 0.362], ["N", 0.8333, 1.0, 0.362], ["N", 0.6667, 0.1667, 0.362], ["N", 0.8333, 0.5, 0.362], ["N", 0.0, 0.8333, 0.362], ["N", 1.0, 0.3333, 0.362], ["H", 0.3333, 1.0, 0.3403], ["H", 0.1667, 0.1667, 0.3403], ["H", 0.3333, 0.5, 0.3403], ["H", 0.5, 0.8333, 0.3403], ["H", 0.6667, 0.6667, 0.3403], ["H", 0.6667, 0.1667, 0.3403], ["H", 0.8333, 0.5, 0.3403], ["H", 0.0, 0.8333, 0.3403], ["H", 1.0, 0.3333, 0.3403], ["Ga", 0.9995, 0.5099, 0.9999], ["Ga", 0.1654, 0.8314, 0.0112], ["Ga", 0.0071, 0.0035, 0.9973], ["Ga", 0.1669, 0.3372, 0.0], ["Ga", 0.3369, 0.6739, 0.9975], ["Ga", 0.3368, 0.1678, 0.9971], ["Ga", 0.4959, 0.4991, 0.9979], ["Ga", 0.6644, 0.8322, 0.9992], ["Ga", 0.5062, 0.0022, 0.9976], ["Ga", 0.6679, 0.3376, 0.9985], ["Ga", 0.8265, 0.6621, 0.0], ["Ga", 0.8369, 0.1697, 0.008], ["N", 0.1708, 0.667, 0.0156], ["N", 0.3373, 0.0004, 0.0133], ["N", 0.1696, 0.1689, 0.0127], ["N", 0.3317, 0.5053, 0.0131], ["N", 0.5021, 0.8369, 0.0133], ["N", 0.4997, 0.3326, 0.0127], ["N", 0.6622, 0.6659, 0.0138], ["N", 0.8381, 0.0011, 0.013], ["N", 0.668, 0.1691, 0.0138], ["N", 0.8318, 0.5013, 0.0145], ["N", 0.9971, 0.8332, 0.014], ["N", 0.0004, 0.3412, 0.0142], ["Ga", 0.168, 0.6637, 0.0565], ["Ga", 0.3376, 0.0039, 0.0555], ["Ga", 0.1675, 0.167, 0.0541], ["Ga", 0.3341, 0.5015, 0.0542], ["Ga", 0.4998, 0.8334, 0.0543], ["Ga", 0.5, 0.334, 0.054], ["Ga", 0.6648, 0.6656, 0.0546], ["Ga", 0.8336, 0.9977, 0.0552], ["Ga", 0.6649, 0.1674, 0.0555], ["Ga", 0.8326, 0.4998, 0.0551], ["Ga", 0.996, 0.833, 0.0559], ["Ga", 0.0022, 0.3364, 0.0558], ["N", 0.0, 0.5, 0.0688], ["N", 0.1667, 0.8333, 0.0688], ["N", 0.0, 0.0, 0.0688], ["N", 0.1667, 0.3333, 0.0688], ["N", 0.3333, 0.6667, 0.0688], ["N", 0.3333, 0.1667, 0.0688], ["N", 0.5, 0.5, 0.0688], ["N", 0.6667, 0.8333, 0.0688], ["N", 0.5, 0.0, 0.0688], ["N", 0.6667, 0.3333, 0.0688], ["N", 0.8333, 0.6667, 0.0688], ["N", 0.8333, 0.1667, 0.0688], ["Ga", 0.0, 0.5, 0.1104], ["Ga", 0.1667, 0.8333, 0.1104], ["Ga", 0.0, 0.0, 0.1104], ["Ga", 0.1667, 0.3333, 0.1104], ["Ga", 0.3333, 0.6667, 0.1104], ["Ga", 0.3333, 0.1667, 0.1104], ["Ga", 0.5, 0.5, 0.1104], ["Ga", 0.6667, 0.8333, 0.1104], ["Ga", 0.5, 0.0, 0.1104], ["Ga", 0.6667, 0.3333, 0.1104], ["Ga", 0.8333, 0.6667, 0.1104], ["Ga", 0.8333, 0.1667, 0.1104], ["N", 0.1667, 0.6667, 0.124], ["N", 0.3333, 1.0, 0.124], ["N", 0.1667, 0.1667, 0.124], ["N", 0.3333, 0.5, 0.124], ["N", 0.5, 0.8333, 0.124], ["N", 0.5, 0.3333, 0.124], ["N", 0.6667, 0.6667, 0.124], ["N", 0.8333, 1.0, 0.124], ["N", 0.6667, 0.1667, 0.124], ["N", 0.8333, 0.5, 0.124], ["N", 0.0, 0.8333, 0.124], ["N", 1.0, 0.3333, 0.124], ["Ga", 0.1667, 0.6667, 0.1656], ["Ga", 0.3333, 1.0, 0.1656], ["Ga", 0.1667, 0.1667, 0.1656], ["Ga", 0.3333, 0.5, 0.1656], ["Ga", 0.5, 0.8333, 0.1656], ["Ga", 0.5, 0.3333, 0.1656], ["Ga", 0.6667, 0.6667, 0.1656], ["Ga", 0.8333, 1.0, 0.1656], ["Ga", 0.6667, 0.1667, 0.1656], ["Ga", 0.8333, 0.5, 0.1656], ["Ga", 0.0, 0.8333, 0.1656], ["Ga", 1.0, 0.3333, 0.1656], ["N", 0.0, 0.5, 0.1792], ["N", 0.1667, 0.8333, 0.1792], ["N", 0.0, 0.0, 0.1792], ["N", 0.1667, 0.3333, 0.1792], ["N", 0.3333, 0.6667, 0.1792], ["N", 0.3333, 0.1667, 0.1792], ["N", 0.5, 0.5, 0.1792], ["N", 0.6667, 0.8333, 0.1792], ["N", 0.5, 0.0, 0.1792], ["N", 0.6667, 0.3333, 0.1792], ["N", 0.8333, 0.6667, 0.1792], ["N", 0.8333, 0.1667, 0.1792], ["Ga", 0.0, 0.5, 0.2208], ["Ga", 0.1667, 0.8333, 0.2208], ["Ga", 0.0, 0.0, 0.2208], ["Ga", 0.1667, 0.3333, 0.2208], ["Ga", 0.3333, 0.6667, 0.2208], ["Ga", 0.3333, 0.1667, 0.2208], ["Ga", 0.5, 0.5, 0.2208], ["Ga", 0.6667, 0.8333, 0.2208], ["Ga", 0.5, 0.0, 0.2208], ["Ga", 0.6667, 0.3333, 0.2208], ["Ga", 0.8333, 0.6667, 0.2208], ["Ga", 0.8333, 0.1667, 0.2208], ["N", 0.1667, 0.6667, 0.2344], ["N", 0.3333, 1.0, 0.2344], ["N", 0.1667, 0.1667, 0.2344], ["N", 0.3333, 0.5, 0.2344], ["N", 0.5, 0.8333, 0.2344], ["N", 0.5, 0.3333, 0.2344], ["N", 0.6667, 0.6667, 0.2344], ["N", 0.8333, 1.0, 0.2344], ["N", 0.6667, 0.1667, 0.2344], ["N", 0.8333, 0.5, 0.2344], ["N", 0.0, 0.8333, 0.2344], ["N", 1.0, 0.3333, 0.2344], ["H", 0.3333, 1.0, 0.2561], ["H", 0.1667, 0.1667, 0.2561], ["H", 0.3333, 0.5, 0.2561], ["H", 0.5, 0.8333, 0.2561], ["H", 0.6667, 0.6667, 0.2561], ["H", 0.6667, 0.1667, 0.2561], ["H", 0.8333, 0.5, 0.2561], ["H", 0.0, 0.8333, 0.2561], ["H", 1.0, 0.3333, 0.2561], ["La", 0.8723, 0.2247, 0.8812], ["O", 0.987, 0.9861, 0.6355], ["O", 0.9811, 0.4053, 0.7466], ["O", 0.9089, 0.6736, 0.6323], ["O", 0.8124, 0.7757, 0.6827], ["La", 0.9348, 0.3278, 0.6604], ["La", 0.1501, 0.5012, 0.9332], ["O", 0.9976, 0.7054, 0.7953], ["O", 0.2292, 0.5936, 0.7778], ["O", 0.2709, 0.7415, 0.8388], ["O", 0.2241, 0.1679, 0.7109], ["O", 0.5191, 0.0094, 0.6933], ["La", 0.216, 0.8788, 0.9446], ["O", 0.0262, 0.5746, 0.9636], ["O", 0.4444, 0.4246, 0.7618], ["Mg", 0.1771, 0.7383, 0.8825], ["La", 0.7261, 0.5315, 0.6641], ["O", 0.1555, 0.2797, 0.7786], ["O", 0.3957, 0.3239, 0.8211], ["O", 0.6421, 0.1065, 0.7549], ["O", 0.7896, 0.05, 0.8444], ["O", 0.6225, 0.786, 0.6344], ["Mg", 0.715, 0.1927, 0.9437], ["Mg", 0.0582, 0.3849, 0.7838], ["O", 0.5014, 0.6988, 0.8825], ["La", 0.388, 0.6231, 0.7338], ["O", 0.3012, 0.4261, 0.9062], ["Mg", 0.4478, 0.2679, 0.7851], ["O", 0.5942, 0.3883, 0.8968], ["O", 0.4717, 0.9894, 0.6367], ["O", 0.7971, 0.3497, 0.8464], ["La", 0.5345, 0.8558, 0.9243], ["La", 0.0107, 0.5539, 0.8329], ["La", 0.4039, 0.5483, 0.6611], ["O", 0.3424, 0.8661, 0.9066], ["La", 0.5466, 0.5522, 0.9179], ["O", 0.3304, 0.7068, 0.9591], ["La", 0.0153, 0.1414, 0.8194], ["O", 0.0729, 0.9805, 0.8356], ["O", 0.8307, 0.6363, 0.7444], ["La", 0.6714, 0.5932, 0.7826], ["O", 0.6236, 0.7311, 0.7471], ["La", 0.0791, 0.6573, 0.7511], ["O", 0.7343, 0.6413, 0.8345], ["O", 0.9461, 0.1688, 0.687], ["La", 0.4069, 0.0086, 0.7404], ["O", 0.6725, 0.8396, 0.9607], ["O", 0.4829, 0.1266, 0.852], ["La", 0.7389, 0.338, 0.7394], ["La", 0.164, 0.1598, 0.663], ["La", 0.2756, 0.9637, 0.8285], ["O", 0.717, 0.3427, 0.6339], ["La", 0.2931, 0.5153, 0.8611], ["O", 0.5411, 0.4872, 0.6342], ["La", 0.8462, 0.5257, 0.9289], ["O", 0.4607, 0.4769, 0.9605], ["O", 0.8418, 0.8619, 0.7958], ["O", 0.8064, 0.6571, 0.9618], ["O", 0.6559, 0.3658, 0.7901], ["La", 0.1867, 0.2012, 0.9305], ["O", 0.0372, 0.747, 0.8566], ["La", 0.322, 0.8233, 0.673], ["Mg", 0.9665, 0.8493, 0.7659], ["La", 0.6607, 0.1443, 0.8107], ["O", 0.0108, 0.9802, 0.9586], ["La", 0.0699, 0.2362, 0.7314], ["O", 0.8004, 0.1303, 0.6361], ["Mg", 0.4123, 0.3467, 0.7209], ["O", 0.6935, 0.3396, 0.9606], ["O", 0.2815, 0.7578, 0.7228], ["O", 0.3493, 0.177, 0.6372], ["Mg", 0.0985, 0.9655, 0.7164], ["O", 0.5586, 0.8928, 0.8023], ["O", 0.561, 0.5094, 0.6982], ["O", 0.1014, 0.3935, 0.8274], ["O", 0.0172, 0.1335, 0.8928], ["O", 0.7765, 0.7671, 0.9074], ["Mg", 0.8297, 0.8291, 0.9462], ["O", 0.6579, 0.0885, 0.9072], ["Mg", 0.9734, 0.8328, 0.6577], ["O", 0.1482, 0.8956, 0.7491], ["Mg", 0.3305, 0.4251, 0.7961], ["O", 0.1122, 0.535, 0.8831], ["La", 0.6062, 0.3965, 0.846], ["O", 0.3172, 0.1244, 0.9595], ["O", 0.225, 0.0352, 0.9045], ["La", 0.6439, 0.804, 0.8412], ["O", 0.1593, 0.344, 0.6377], ["O", 0.946, 0.9811, 0.7386], ["O", 0.2702, 0.4316, 0.7048], ["O", 0.8736, 0.184, 0.7891], ["La", 0.468, 0.1306, 0.8998], ["La", 0.7415, 0.9616, 0.7632], ["O", 0.0494, 0.7412, 0.9148], ["Mg", 0.9314, 0.7851, 0.8242], ["O", 0.8958, 0.3366, 0.9254], ["La", 0.5396, 0.1854, 0.6674], ["O", 0.7847, 0.371, 0.6893], ["O", 0.4464, 0.6047, 0.8178], ["O", 0.1251, 0.3233, 0.9626], ["O", 0.2873, 0.6573, 0.6366], ["O", 0.5059, 0.2332, 0.7221], ["O", 0.1444, 0.9096, 0.6795], ["La", 0.9955, 0.9044, 0.8861], ["O", 0.4028, 0.0738, 0.7893], ["La", 0.7138, 0.9309, 0.6704], ["Mg", 0.718, 0.6823, 0.7177], ["Mg", 0.3694, 0.7222, 0.8056], ["O", 0.484, 0.7391, 0.6887], ["O", 0.5366, 0.0254, 0.9594]]}, "definitions": "The barrier for holes is the channel's valence edge less the insulator's, and that for electrons is the insulator's conduction edge less the channel's. By our own rule, the glass's valence edge passes over one filled level for every 20 anions, which in oxides usually puts it 0.2 to 0.7 eV under the highest, and with nitrogen can put it further. Its conduction edge passes over up to as many empty levels that are spread over fewer than ten atoms.", "run_times": ["r²SCAN and HSE06 on the channel's crystal (4 atoms): 11 s on 16 vCPUs (Intel Xeon).", "melt, quench and vibrations of the glass with PET-MAD, 6 runs (101 atoms): 1,826 to 1,907 s each on 4 vCPUs (AMD EPYC).", "r²SCAN relaxation of the glass in the DFT code, 6 runs (101 atoms): 114 to 884 s each on 16 vCPUs (AMD EPYC, Intel Xeon).", "levels of the glass in the DFT code, once with HSE06 and twice with dielectric-dependent PBE0, 6 runs (101 atoms): 288 to 979 s each on 16 vCPUs (AMD EPYC, Intel Xeon).", "melt and quench of the insulator on the channel with PET-MAD, 10 runs (278 atoms): 1,126 to 1,823 s each on 16 vCPUs (AMD EPYC, Intel Xeon).", "r²SCAN relaxation of the stack in the DFT code, 10 runs (368 atoms): 486 to 1,541 s each on 16 vCPUs (Intel Xeon)."]}